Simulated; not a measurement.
{"formula": "K3CaCr2Cl9", "space_group": "P-3m1", "property": "Bader charges", "method": {"name": "r²SCAN+U+rVV10 (U = 1 eV on Cr), with Bader's analysis of the density", "program": "our DFT code", "known_error": "In our tests on over 100 crystals, our DFT code's and VASP's mean charges of an element differed by 0.01 e in the median, and by about 0.3 e at most, in perchlorates, where our DFT code's match a calculation with all the electrons."}, "notes": ["A Bader charge is not an oxidation state: in a salt it's usually smaller, and in an alloy it also counts how the atoms share the space.", "Our own script averages the atoms' charges, and gives any maximum of the density on a bond between two like atoms of a non-metal or metalloid to those atoms.", "Electrons between the atoms, as in an electride, count as an atom's unless the density has a maximum there.", "The remaining notes are on the crystal's structure and ground state.", "r²SCAN+U+rVV10 can choose the wrong magnetic order, or give one to a crystal that really has none."], "caution": "The crystal's structure or ground state is in some doubt; see the notes after the results.", "values": {"mean_charges_e": {"K": 0.9, "Ca": 1.56, "Cr": 1.39, "Cl": -0.78}, "mean_basin_volumes_Å3": {"K": 23.3, "Ca": 12.2, "Cr": 10.8, "Cl": 31.3}}, "structure": {"cell": {"a": 7.119, "c": 8.787}, "sites": [["K", "1a", 0, 0, 0], ["K", "2d", "1/3", "2/3", 0.3211], ["Ca", "1b", 0, 0, 0.5], ["Cr", "2d", "1/3", "2/3", 0.8438], ["Cl", "3e", 0.5, 0, 0], ["Cl", "6i", 0.1719, 0.8281, 0.6793]], "relaxed_in": "r²SCAN+U+rVV10 (U = 1 eV on Cr)", "starting_structure": "a calculated one from the Alexandria database"}, "ground_state": {"method": "r²SCAN+U+rVV10", "program": "our DFT code", "energy_above_hull_meV_per_atom": 62, "magnetic_order": "ferromagnetic", "kind_of_order_is_decided_in_this_method": false}, "notes_on_the_results": {"notes": ["The remaining notes are on the crystal's structure and ground state.", "The magnetic order is undecided, since the lowest states are too close to rank with confidence.", "The Cr ions lie on a symmetry axis and, by a rough count from the net moment, may have their d level partly filled, and no run started from a Jahn–Teller distortion that alternates from ion to ion. So r²SCAN+U+rVV10 could have missed a gap that needs such a distortion, or an order of the orbitals or charges.", "The crystal comes out as a metal with its U, which suits insulators: a U favours moments, and an order of charges or orbitals that would open a gap can be missed."]}, "run_times": {"this_property": ["Our DFT code, r²SCAN+U+rVV10 single point with Bader charges (15 atoms, 288 k-points, spin-polarised): 46 s on 16 vCPUs (Intel Xeon)."]}}